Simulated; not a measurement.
{"formula": "RbNaB2Br8", "space_group": "R-3", "property": "relaxed structure and formation energy", "method": {"name": "r²SCAN+rVV10", "program": "dft"}, "notes": ["A learned potential took the relaxation's first steps, and DFT finished it. No distortion of lower symmetry was looked for, except any that an order of spins or orbitals brings, so the crystal may be unstable against one.", "The hull is built from a list of measured and predicted phases of these elements, in the same method. Most of those were relaxed by a learned potential and then loosely by DFT, which in a few left the potential's cell as it was.", "A label such as Br1 counts that element's sites, in the structure's order.", "Our list of phases has no other structure of this formula, so none was compared.", "The gap of a halide in r²SCAN+rVV10 is typically 25 to 35% too narrow, by our tests."], "structure": {"cell": {"a": 6.442, "c": 28.113}, "sites": [["Rb", "3a", 0, 0, 0], ["Na", "3b", 0, 0, 0.5], ["B", "6c", 0, 0, 0.2534], ["Br", "6c", 0, 0, 0.325], ["Br", "18f", 0.0259, 0.31, 0.7702]], "relaxed_in": "r²SCAN+rVV10", "before_relaxation": {"source": "a calculated one from the Alexandria database", "space_group": "R-3", "cell": {"a": 6.639, "c": 29.927}, "sites": [["Rb", "3a", 0, 0, 0], ["Na", "3b", 0, 0, 0.5], ["B", "6c", 0, 0, 0.2509], ["Br", "6c", 0, 0, 0.3188], ["Br", "18f", 0.0276, 0.3036, 0.771]]}}, "values": {"formation_energy_eV_per_atom": -1.024, "energy_above_hull_meV_per_atom": 0, "cohesive_energy_eV_per_atom": 3.23, "band_gap_eV": 5.22, "gap_is_direct": true, "least_direct_gap_eV": 5.22, "density_g_per_cm3": 3.79, "volume_Å3_per_atom": 28.06, "magnetic_order": "none", "dimensions_of_bonding": 3, "is_polar": false, "nearest_neighbours_Å": {"B–Br": 2.01, "Na–Br": 2.98, "Rb–Br": 3.62}, "neighbours": {"Rb": "12 Br (6 at 3.62 and 6 at 3.73 Å) [RbBr₁₂ cuboctahedron]", "Na": "6 Br at 2.98 Å [NaBr₆ octahedron]", "B": "4 Br (1 at 2.01 and 3 at 2.03 Å)", "Br1": "1 B at 2.01 Å and 3 Rb at 3.73 Å", "Br2": "1 B at 2.03 Å, 1 Na at 2.98 Å and 1 Rb at 3.62 Å"}, "lowest_mixture_of_other_formulas": [{"formula": "RbBBr4", "space_group": "Pnma", "share_of_atoms": 0.5, "formation_energy_eV_per_atom": -1.079, "structure_is_by_analogy": true}, {"formula": "BBr3", "space_group": "P6_3/m", "share_of_atoms": 0.333, "formation_energy_eV_per_atom": -0.555, "structure_is_from": "the Materials Project"}, {"formula": "NaBr", "space_group": "Fm-3m", "share_of_atoms": 0.167, "formation_energy_eV_per_atom": -1.8, "structure_is_from": "the Materials Project"}], "energy_above_that_mixture_meV_per_atom": 0}, "notes_on_the_results": {"notes": ["Through its 6 Br, Na shares corners with 6 B. Through its 4 Br, B shares corners with 3 Na. That count leaves out Rb.", "The formation energy is relative to bcc Rb, bcc Na, α-rhombohedral B and solid Br₂.", "The relaxed crystal is itself among the listed phases, one from Alexandria.", "No moments survive from a start with parallel spins.", "The band gap is direct, at Γ."], "on_the_method": {"known_error": "On compounds with a large volume per atom in our tests, it missed measured formation enthalpies by 0.06 eV per atom and volumes by 1.7% on average. Its competing phases and elements may have used any of our builds. Put on one zero, their energies agreed within 0.13 meV per atom in nine of ten, but about one magnetic run in fifty ended in another state."}}, "run_times": {"relaxation_and_ground_state": ["The learned potential PET-MAD, first guess at the structure, which DFT may not use (12 atoms): 8 s on 4 vCPUs (AMD EPYC).", "r²SCAN+rVV10 single point (12 atoms, 32 k-points, spin-polarised): 16 s on 4 vCPUs (Intel Xeon).", "r²SCAN+rVV10 single point (12 atoms, 196 k-points): 7 s on 16 vCPUs (Intel Xeon).", "r²SCAN+rVV10 relaxation (12 atoms, 32 k-points, 5 steps): 7 s on 16 vCPUs (Intel Xeon).", "r²SCAN+rVV10 single point with band energies, 2 runs (12 atoms, 32 k-points): 6 s (bands at 50 k-points) and 10 s (bands at 56 k-points) on 16 vCPUs (Intel Xeon).", "r²SCAN+rVV10 single point with band energies (12 atoms, 32 k-points, bands at 15 k-points): 12 s on 4 vCPUs (Intel Xeon).", "Together these used 10 vCPU-minutes."]}}